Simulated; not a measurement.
{"formula": "Ti5Ta5Mo2", "space_group": "C2/m", "property": "electric field gradients and quadrupole couplings", "method": {"name": "r²SCAN", "program": "dft", "known_error": "In our tests on 74 crystals, 83 quadrupole couplings of various elements lay typically 10% from the measured ones, and within 25% four times in five, though small ones can be far off."}, "notes": ["The gradients are for atoms at rest. Vzz is the tensor's principal value of largest size. A coupling is the size of eQVzz/h, for the isotope's tabulated quadrupole moment Q (Stone, IAEA, INDC(NDS)-0833, 2021). A site's number counts its element's sites in the structure's order.", "Spin–orbit coupling is left out, which can move the gradients at and beside Ta. In our tests it moved some heavy elements' by next to nothing, and Bi's in Bi₂Se₃ by over half."], "caution": "Some of these results are doubtful; see the notes after them.", "values": {"sites": {"Ti1": {"Vzz_1e21_V_per_m2": 1.58, "asymmetry": 0.75, "Vzz_axis": "at 58° to its shortest bond (to Mo)", "isotope": "49Ti", "quadrupole_coupling_size_MHz": 9.43, "highest_NQR_line_MHz": 1.9}, "Ti2": {"Vzz_1e21_V_per_m2": 0.27, "asymmetry": 0.8, "Vzz_axis": "at 55° to its shortest bond (to Mo)", "isotope": "49Ti", "quadrupole_coupling_size_MHz": 1.63, "highest_NQR_line_MHz": 0.325}, "Ti3": {"Vzz_1e21_V_per_m2": -0.96, "asymmetry": 0.39, "Vzz_axis": "along its bonds to Ta and Ti", "isotope": "49Ti", "quadrupole_coupling_size_MHz": 5.7, "highest_NQR_line_MHz": 1.2}, "Ta1": {"Vzz_1e21_V_per_m2": -5.61, "asymmetry": 0.14, "isotope": "181Ta", "quadrupole_coupling_size_MHz": 430, "highest_NQR_line_MHz": 92.0}, "Ta2": {"Vzz_1e21_V_per_m2": 2.2, "asymmetry": 0.92, "isotope": "181Ta", "quadrupole_coupling_size_MHz": 169, "highest_NQR_line_MHz": 32.9}, "Ta3": {"Vzz_1e21_V_per_m2": 8.18, "asymmetry": 0.46, "isotope": "181Ta", "quadrupole_coupling_size_MHz": 627, "highest_NQR_line_MHz": 131}, "Mo": {"Vzz_1e21_V_per_m2": -1.46, "asymmetry": 0.64, "isotope": "95Mo", "quadrupole_coupling_size_MHz": 0.774, "highest_NQR_line_MHz": 0.217}}}, "structure": {"cell": {"a": 13.729, "b": 4.58, "c": 7.942, "beta": 124.59}, "sites": [["Ti", "2a", 0, 0, 0], ["Ti", "4i", 0.1707, 0, 0.848], ["Ti", "4i", 0.2541, 0, 0.2699], ["Ta", "2d", 0, 0.5, 0.5], ["Ta", "4i", 0.0905, 0, 0.4306], ["Ta", "4i", 0.3448, 0, 0.6917], ["Mo", "4i", 0.4132, 0, 0.0833]], "relaxed_in": "r²SCAN", "starting_structure": "a calculated one from the Alexandria database"}, "ground_state": {"method": "r²SCAN", "program": "dft", "energy_above_hull_meV_per_atom": 68, "magnetic_order": "none"}, "notes_on_the_results": {"notes": ["At Ti2, a coarser mesh of k-points changes the gradient by 11%.", "At Ta1, Ta2, Ta3 and Mo, a coarser mesh of k-points may change the gradient by up to a quarter, or by 0.04 × 10²¹ V/m² where it is small.", "Where the asymmetry is near 1, Vzz's sign and axis say little."]}, "run_times": {"this_property": ["r²SCAN single point with electric field gradients, 2 runs (12 atoms): 15 s (980 k-points) and 15 s (480 k-points) on 16 vCPUs (AMD EPYC)."]}}